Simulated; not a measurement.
{"formula": "HgGa2SeS3", "space_group": "P1", "property": "effective masses", "method": {"name": "r²SCAN without spin–orbit coupling or phonons, as the bare bands' conductivity masses, averaged over each edge's carriers at 300 K", "program": "The DFT code and BoltzTraP2 26.3.1", "known_error": "In our tests against HSE06 with spin–orbit coupling, r²SCAN's mean masses were 8% off for the electrons of 12 semiconductors and 13% off for the holes of nine, which were mostly too light."}, "notes": ["A carrier's mass is the harmonic mean over directions.", "The distance to the next band is the least at one k-point, among the states within 0.1 eV of the edge.", "Spin–orbit coupling on its heavy atoms can change the masses markedly.", "The remaining notes are on the crystal's structure and ground state.", "The gap in r²SCAN is typically 20 to 30% too narrow, by our tests."], "structure": {"cell": {"a": 5.615, "b": 5.678, "c": 6.495, "alpha": 114.86, "beta": 114.82, "gamma": 90.84}, "sites": [["Hg", "1a", 0, 0, 0], ["Ga", "1a", 0.2457, 0.7428, 0.4947], ["Ga", "1a", 0.4991, 0.5069, 0.0026], ["Se", "1a", 0.5983, 0.1395, 0.7122], ["S", "1a", 0.1402, 0.6011, 0.7341], ["S", "1a", 0.401, 0.4105, 0.2703], ["S", "1a", 0.8695, 0.8582, 0.2719]], "relaxed_in": "r²SCAN", "starting_structure": "a calculated one from the Open Quantum Materials Database"}, "values": {"electron_mass_mₑ": 0.21, "electron_masses_by_direction_mₑ": {"at 11° from [1−10]": 0.18, "at 14° from [110]": 0.19, "at 9° from the normal to the ab plane": 0.27}, "electron_density_of_states_mass_mₑ": 0.2, "effective_density_of_conduction_states_at_300_K_per_cm3": 2.3e+18, "conduction_bottom_at": "Γ", "distance_to_the_next_conduction_band_eV": 1.84, "hole_mass_mₑ": 0.95, "hole_masses_by_direction_mₑ": {"at 19° from [10−1]": 0.47, "at 4° from b": 1.3, "at 19° from the normal to the bc plane": 3.7}, "hole_density_of_states_mass_mₑ": 1.5, "effective_density_of_valence_states_at_300_K_per_cm3": 4.7e+19, "valence_top_at": "Γ", "distance_to_the_next_valence_band_eV": 0.02}, "ground_state": {"method": "r²SCAN", "program": "dft", "energy_above_hull_meV_per_atom": 3, "magnetic_order": "none"}, "run_times": {"this_property": ["r²SCAN single point with band energies, 5 runs (7 atoms, 4×4×4 k-mesh): from 7 s to 13 s (both of those: bands at 320 k-points) on 16 vCPUs, summing to 57 s.", "BoltzTraP2, band interpolation and Boltzmann transport (7 atoms, 4 bands, 731 irreducible k-points): 16 s on 4 vCPUs (AMD EPYC).", "Together these used 16 vCPU-minutes."]}}